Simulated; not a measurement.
{"series": "Pt adatoms at steps of Co", "what_changes": "the step", "about": "These values are gathered from the members' own records, and the series may have further members that aren't given here. A pair of members is compared in the methods that have both. The methods disagree on it if two put it in opposite orders, each by more than any stated margin, and it's otherwise too close to tell if one is within that margin. Signs are counted likewise. A percentage is null where the mean size is within the margin. Agreement between methods doesn't show that they're right.", "quantities": [{"quantity": "barrier for hopping along the step's foot, in eV", "methods_and_checks": ["Plane-wave PAW in the DFT code. Sites and paths were searched on a learned potential that was corrected to each member's first method, and were converged in every semilocal one, while any hybrid's values are single points. The steps lie only four to six rows apart, and wider terraces weren't tried. That, the slab's thinness and its k-mesh can each move a small value by a large part of itself. A barrier for hopping is the highest saddle on the lowest route that was found from the adatom's lowest site to a copy of it, less that site's energy. Against 5 measured barriers along steps, r²SCAN+rVV10's median error is 35% (0.27 eV), and against 10 measured Ehrlich–Schwoebel barriers it is 0.15 eV (120% of their mean size), with 0.68 eV the worst. PBEsol's are 39% and 136%, and RPBE's 30% and 98%. Always guessing the median measured value would err by 18% and 0.05 eV (44%), so both miss our marks. It was noticed afterwards that one measured descent probably counts from a trap at the step's brink. Counted so, r²SCAN+rVV10's median error falls to 0.10 eV (85%), which still misses. Real steps have kinks, at which descent can be easier."], "members": [{"member": "a B step (with a triangular microfacet) of Co(0001)", "note": "Its own record lists a doubt, and the adatom is only metastable on the surface.", "RPBE": 0.48, "r²SCAN+rVV10": 0.433}, {"member": "a B step (with a triangular microfacet) of fcc Co(111)", "RPBE": 0.381, "r²SCAN+rVV10": 0.29}, {"member": "an A step (with a square microfacet) of Co(0001)", "note": "Its own record lists a doubt.", "RPBE": 0.525, "r²SCAN+rVV10": 0.548}, {"member": "an A step (with a square microfacet) of fcc Co(111)", "RPBE": 0.411, "r²SCAN+rVV10": 0.494}], "agreement": {"margin": 0.02, "r²SCAN+rVV10 against RPBE": {"on_each_member's_sign": {"agree": 4, "disagree": 0}, "on_each_pair's_order": {"agree": 5, "disagree": 1}, "mean_difference": -0.008, "mean_absolute_difference_as_percent_of_the_mean_size": 13.6, "mean_absolute_difference_in_changes_between_members_as_percent_of_their_mean_size": 118.2}}}, {"quantity": "Ehrlich–Schwoebel barrier, by a hop, in eV", "methods_and_checks": ["Plane-wave PAW in the DFT code. Sites and paths were searched on a learned potential that was corrected to each member's first method, and were converged in every semilocal one, while any hybrid's values are single points. The steps lie only four to six rows apart, and wider terraces weren't tried. That, the slab's thinness and its k-mesh can each move a small value by a large part of itself. An Ehrlich–Schwoebel barrier is the descent's saddle less that of the terrace's hop. Against 5 measured barriers along steps, r²SCAN+rVV10's median error is 35% (0.27 eV), and against 10 measured Ehrlich–Schwoebel barriers it is 0.15 eV (120% of their mean size), with 0.68 eV the worst. PBEsol's are 39% and 136%, and RPBE's 30% and 98%. Always guessing the median measured value would err by 18% and 0.05 eV (44%), so both miss our marks. It was noticed afterwards that one measured descent probably counts from a trap at the step's brink. Counted so, r²SCAN+rVV10's median error falls to 0.10 eV (85%), which still misses. Real steps have kinks, at which descent can be easier."], "members": [{"member": "a B step (with a triangular microfacet) of Co(0001)", "note": "Its own record lists a doubt, and the adatom is only metastable on the surface.", "RPBE": 0.325, "r²SCAN+rVV10": 0.513}, {"member": "a B step (with a triangular microfacet) of fcc Co(111)", "RPBE": 0.343, "r²SCAN+rVV10": 0.446}, {"member": "an A step (with a square microfacet) of Co(0001)", "note": "Its own record lists a doubt.", "RPBE": 0.327, "r²SCAN+rVV10": 0.604}, {"member": "an A step (with a square microfacet) of fcc Co(111)", "RPBE": 0.393, "r²SCAN+rVV10": 0.61}], "agreement": {"margin": 0.02, "r²SCAN+rVV10 against RPBE": {"on_each_member's_sign": {"agree": 4, "disagree": 0}, "on_each_pair's_order": {"agree": 2, "disagree": 0, "too_close_to_tell": 4}, "mean_difference": 0.196, "mean_absolute_difference_as_percent_of_the_mean_size": 56.6, "mean_absolute_difference_in_changes_between_members_as_percent_of_their_mean_size": 250.5}}}, {"quantity": "Ehrlich–Schwoebel barrier, by exchange, in eV", "methods_and_checks": ["Plane-wave PAW in the DFT code. Sites and paths were searched on a learned potential that was corrected to each member's first method, and were converged in every semilocal one, while any hybrid's values are single points. The steps lie only four to six rows apart, and wider terraces weren't tried. That, the slab's thinness and its k-mesh can each move a small value by a large part of itself. An Ehrlich–Schwoebel barrier is the descent's saddle less that of the terrace's hop. Against 5 measured barriers along steps, r²SCAN+rVV10's median error is 35% (0.27 eV), and against 10 measured Ehrlich–Schwoebel barriers it is 0.15 eV (120% of their mean size), with 0.68 eV the worst. PBEsol's are 39% and 136%, and RPBE's 30% and 98%. Always guessing the median measured value would err by 18% and 0.05 eV (44%), so both miss our marks. It was noticed afterwards that one measured descent probably counts from a trap at the step's brink. Counted so, r²SCAN+rVV10's median error falls to 0.10 eV (85%), which still misses. Real steps have kinks, at which descent can be easier."], "members": [{"member": "a B step (with a triangular microfacet) of Co(0001)", "note": "Its own record lists a doubt, and the adatom is only metastable on the surface.", "RPBE": -0.095}, {"member": "a B step (with a triangular microfacet) of fcc Co(111)", "RPBE": -0.156, "r²SCAN+rVV10": -0.262}, {"member": "an A step (with a square microfacet) of Co(0001)", "note": "Its own record lists a doubt.", "RPBE": -0.049, "r²SCAN+rVV10": -0.213}, {"member": "an A step (with a square microfacet) of fcc Co(111)", "RPBE": -0.043, "r²SCAN+rVV10": -0.156}], "agreement": {"margin": 0.02, "r²SCAN+rVV10 against RPBE": {"on_each_member's_sign": {"agree": 3, "disagree": 0}, "on_each_pair's_order": {"agree": 2, "disagree": 0, "too_close_to_tell": 1}, "mean_difference": -0.128, "mean_absolute_difference_as_percent_of_the_mean_size": 154.4, "mean_absolute_difference_in_changes_between_members_as_percent_of_their_mean_size": 51.3}}}, {"quantity": "energy at the step's foot, from the terrace, in eV", "methods_and_checks": ["Plane-wave PAW in the DFT code. Sites and paths were searched on a learned potential that was corrected to each member's first method, and were converged in every semilocal one, while any hybrid's values are single points. The steps lie only four to six rows apart, and wider terraces weren't tried. That, the slab's thinness and its k-mesh can each move a small value by a large part of itself. It is negative where the step's foot binds the adatom more strongly than the terrace does. It wasn't checked against measurements."], "members": [{"member": "a B step (with a triangular microfacet) of Co(0001)", "note": "Its own record lists a doubt, and the adatom is only metastable on the surface.", "RPBE": -0.749, "r²SCAN+rVV10": -1.01}, {"member": "a B step (with a triangular microfacet) of fcc Co(111)", "RPBE": -0.662, "r²SCAN+rVV10": -0.95}, {"member": "an A step (with a square microfacet) of Co(0001)", "note": "Its own record lists a doubt.", "RPBE": -0.905, "r²SCAN+rVV10": -1.011}, {"member": "an A step (with a square microfacet) of fcc Co(111)", "RPBE": -0.842, "r²SCAN+rVV10": -0.987}], "agreement": {"margin": 0.02, "r²SCAN+rVV10 against RPBE": {"on_each_member's_sign": {"agree": 4, "disagree": 0}, "on_each_pair's_order": {"agree": 4, "disagree": 1, "too_close_to_tell": 1}, "mean_difference": -0.2, "mean_absolute_difference_as_percent_of_the_mean_size": 25.3, "mean_absolute_difference_in_changes_between_members_as_percent_of_their_mean_size": 80.5}}}, {"quantity": "adsorption energy at the step's foot, in eV", "methods_and_checks": ["Plane-wave PAW in the DFT code. Sites and paths were searched on a learned potential that was corrected to each member's first method, and were converged in every semilocal one, while any hybrid's values are single points. The steps lie only four to six rows apart, and wider terraces weren't tried. That, the slab's thinness and its k-mesh can each move a small value by a large part of itself. An adsorption energy is from the clean slab and the free atom, and is negative where the atom binds. Against 26 measured adsorption energies of metal atoms, nearly all on metals, r²SCAN+rVV10's median error is 26% (0.53 eV; always guessing the measured median gives 15%), and it binds too strongly in 21. That misses our mark of 10%."], "members": [{"member": "a B step (with a triangular microfacet) of Co(0001)", "note": "Its own record lists a doubt, and the adatom is only metastable on the surface.", "RPBE": -5.165, "r²SCAN+rVV10": -6.396}, {"member": "a B step (with a triangular microfacet) of fcc Co(111)", "RPBE": -5.091, "r²SCAN+rVV10": -6.368}, {"member": "an A step (with a square microfacet) of Co(0001)", "note": "Its own record lists a doubt.", "RPBE": -5.336, "r²SCAN+rVV10": -6.477}, {"member": "an A step (with a square microfacet) of fcc Co(111)", "RPBE": -5.309, "r²SCAN+rVV10": -6.394}], "agreement": {"margin": 0.02, "r²SCAN+rVV10 against RPBE": {"on_each_member's_sign": {"agree": 4, "disagree": 0}, "on_each_pair's_order": {"agree": 5, "disagree": 0, "too_close_to_tell": 1}, "mean_difference": -1.18, "mean_absolute_difference_as_percent_of_the_mean_size": 22.6, "mean_absolute_difference_in_changes_between_members_as_percent_of_their_mean_size": 75.8}}}]}